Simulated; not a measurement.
{"formula": "CaPdZn11", "space_group": "C2/m", "property": "optical response and colour of a metal", "method": {"name": "r²SCAN", "program": "dft", "known_error": "In our tests on 21 metals, its reflectance near 633 nm missed the measured one by 4 percentage points in the median, but by 19 to 28 in copper, TiN and AuAl₂, and in an earlier test by 38 in VN."}, "notes": ["The spectrum is that of independent particles, without local fields or spin–orbit coupling. The free electrons' damping isn't calculated, but taken as 0.1 eV. The transitions between bands are smeared by 0.1 eV, and their lifetimes, which would smooth peaks and dips, are left out.", "A reflectance is a flat surface's at normal incidence, and the colour is that of its mirror reflection in daylight. They and ε are means over polarisations. The film is free-standing and has that mean ε, and the sunlight is AM1.5G. The sphere is far smaller than the wavelength, and a value for a range is a mean over photon energy.", "The lowest plasmon is taken as the first energy at which ε₁ rises through zero with an ε₂ under 2, or under 5 if that zero is sharp. The strongest peak of energy loss can lie far higher. Over 8 eV ε₁ often grazes zero, so the plasmon can be many eV wide, and another zero could have counted. Its energy hasn't been tested against measurement."], "structure": {"cell": {"a": 5.12, "b": 12.63, "c": 6.686, "beta": 111.64}, "sites": [["Ca", "2a", 0, 0, 0], ["Pd", "2c", 0, 0, 0.5], ["Zn", "2d", 0, 0.5, 0.5], ["Zn", "4e", 0.25, 0.25, 0], ["Zn", "8j", 0.1079, 0.3884, 0.2197], ["Zn", "8j", 0.1666, 0.176, 0.356]], "relaxed_in": "r²SCAN", "starting_structure": "a calculated one from the Alexandria database"}, "values": {"unscreened_plasma_energy_of_free_electrons_eV": 5.69, "least_unscreened_plasma_energy_over_polarisations_eV": 5.16, "polarisation_of_plasmon_and_onset": "in the direction in which the crystal conducts best", "lowest_plasmon_eV": 11.97, "interband_onset_eV": null, "reflectance_percent": {"450 nm": 66, "550 nm": 69, "633 nm": 73, "650 nm": 73}, "permittivity_at_633_nm": {"ε1": -16, "ε2": 19}, "interband_ε2": {"0.5 eV": 153, "0.75 eV": 80, "1 eV": 45, "1.25 eV": 32, "1.5 eV": 26, "2 eV": 18, "3 eV": 12, "5 eV": 4.7}, "plasmonic_quality_−ε1/ε2_at_633_nm": 0.86, "colour_CIELAB": {"L*": 87, "a*": 2, "b*": 3, "C*": 3}, "sunlight_absorbed_by_an_opaque_piece_percent": 24, "daylight_through_a_10_nm_film_percent": 22, "width_of_hyperbolic_range_eV": 0.0, "absorption_of_a_small_sphere_in_water_um2_per_um3": {"400 to 700 nm": 14, "700 to 1350 nm": 2.7}, "mean_interband_ε2_from_800_to_2500_nm": 59}, "ground_state": {"method": "r²SCAN", "program": "dft", "energy_above_hull_meV_per_atom": 38, "magnetic_order": "none"}, "notes_on_the_results": {"notes": ["The free electrons' plasma energy is 5.69 eV (6.4 along a, 5.5 perpendicular to the ab plane and 5.2 along b). The plasmon is given for light polarised in the direction in which the crystal conducts best. With the transitions between bands, the lowest plasmon lies at 11.97 eV, where that polarisation's ε₁ rises through zero and ε₂, with the free electrons' part, is 0.92.", "For light polarised in the direction in which the crystal conducts best, the ε₂ of the transitions between bands is already over 1 at 0.3 eV, the lowest energy that is looked at, so no onset is given. A clear window, in which it stays under 1 just above the plasmon, is looked for only where the plasmon lies under 5 eV.", "At 633 nm, depending on the polarisation, the reflectance runs from 69 to 78%, a contrast of 10 points by the unrounded values.", "The absorption of a small sphere of it in water has no strong, clear peak between 0.5 and 5 eV, but rises to 102 μm² per μm³ by 5 eV. The sphere's plasmon needs ε₁ near −3.5 and a small ε₂."]}, "run_times": {"this_property": ["r²SCAN single point with independent-particle optics (13 atoms, 375 k-points, 154 bands, k·p interpolation between the k-points): 60 s on 16 vCPUs (AMD EPYC)."]}}